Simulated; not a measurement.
{"formula": "PdCu6", "space_group": "R-3m", "property": "plasma frequency and Fermi velocity", "method": {"name": "r²SCAN", "program": "The DFT code and BoltzTraP2 26.3.1", "known_error": "In our tests on 28 metals, its plasma frequencies missed the measured ones by 13% in the median and were mostly too high, most of all in the magnets Fe and FeSn, at 1.7 and 2.6 times the measured."}, "notes": ["BoltzTraP2 interpolated the bands from 264 irreducible k-points. The sums over the Fermi surface are at 300 K, without spin–orbit coupling. The plasma frequency is Drude's, unscreened. All electrons are taken to have one mean free path λ, which isn't calculated. Correlations that make electrons heavier are left out."], "values": {"plasma_frequency_eV": 7.23, "rms_fermi_velocity_1e5_m_per_s": 9.19, "resistivity_times_mean_free_path_1e-16_ohm_m2": 8.87, "lowest_plasma_frequency_eV": 6.84, "highest_plasma_frequency_eV": 7.42, "resistivity_times_mean_free_path_along_best_axis_1e-16_ohm_m2": 8.52, "resistivity_times_mean_free_path_along_worst_axis_1e-16_ohm_m2": 9.66}, "structure": {"cell": {"a": 4.076, "c": 17.572}, "sites": [["Pd", "3a", 0, 0, 0], ["Cu", "6c", 0, 0, 0.1449], ["Cu", "6c", 0, 0, 0.2817], ["Cu", "6c", 0, 0, 0.4284]], "relaxed_in": "r²SCAN", "starting_structure": "a calculated one from the Alexandria database"}, "ground_state": {"method": "r²SCAN", "program": "dft", "energy_above_hull_meV_per_atom": 44, "magnetic_order": "none"}, "notes_on_the_results": {"notes": ["The plasma frequency is 7.42 eV in the ab plane and 6.84 along c, with a root mean square of 7.23. On their own k-mesh, these sums have 0.29 states per eV and atom at the Fermi level.", "The resistivity times λ is 8.52 × 10⁻¹⁶ Ω m² in the ab plane and 9.66 along c, with a harmonic mean of 8.87."]}, "run_times": {"this_property": ["r²SCAN single point with band energies, 2 runs (7 atoms, 675 k-points): 14 s (bands at 98 k-points) and 22 s (bands at 264 k-points) on 4 vCPUs (AMD EPYC).", "r²SCAN single point with band energies (7 atoms, 675 k-points, bands at 320 k-points): 10 s on 16 vCPUs (AMD EPYC).", "BoltzTraP2, band interpolation and Boltzmann transport, 2 runs (7 atoms, 4 bands): 11 s (98 irreducible k-points) and 13 s (264 irreducible k-points) on 4 vCPUs (AMD EPYC).", "Together these used 6.7 vCPU-minutes."]}}